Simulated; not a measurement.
{"formula": "SrSnTa2O7", "space_group": "I-4m2", "property": "large polarons", "method": {"name": "r²SCAN, by Fröhlich's model and Feynman's solution of it, from the band masses, the Born charges and the vibrations at Γ", "program": "dft", "known_error": "In our tests on six simple semiconductors and halides, the electrons' coupling lay within 20% of the value that follows from measurements in five (listed by Devreese, arXiv:cond-mat/0004497) and was half of it in CuCl (whose measured phonon we took from memory), and holes, edges of d or f bands and compounds of Pb, Bi or Po weren't tested."}, "notes": ["Spin–orbit coupling is left out. Where an edge is made of the levels of Sn or Ta, other than s levels, it can change that carrier's mass severalfold, and the other values change with the mass.", "Masses are in electron masses, at the polar phonons' energy from each band edge, and α is the Fröhlich coupling. The model leaves out short-range forces, which can trap a carrier whatever its α.", "Here k is in the reciprocal vectors of the cell that is given."], "caution": "Some of these results are doubtful; see the notes after them.", "values": {"electron_frohlich_coupling": null, "electron_polaron_binding_meV": null, "electron_polaron_mass_m_e": null, "hole_frohlich_coupling": null, "hole_polaron_binding_meV": null, "hole_polaron_mass_m_e": null, "mean_longitudinal_polar_phonon_meV": null}, "structure": {"cell": {"a": 3.952, "c": 20.946}, "sites": [["Sr", "2a", 0, 0, 0], ["Sn", "2c", 0, 0.5, 0.25], ["Ta", "4e", 0, 0, 0.4007], ["O", "2b", 0, 0, 0.5], ["O", "4e", 0, 0, 0.3099], ["O", "4f", 0, 0.5, 0.0915], ["O", "4f", 0, 0.5, 0.5879]], "relaxed_in": "r²SCAN", "starting_structure": "a calculated one from the Alexandria database"}, "ground_state": {"method": "r²SCAN", "program": "dft", "energy_above_hull_meV_per_atom": 126, "magnetic_order": "none"}, "notes_on_the_results": {"notes": ["A vibration at Γ is imaginary, at 63i cm⁻¹, so the crystal would distort. That vibration's kinetic energy is 86% O.", "ε∞ is 5.05. What follows is for the undistorted crystal, and leaves out any vibration that stays imaginary with the long wave's own field. By the others, 1/ε∞ − 1/ε₀, as a mean over directions, is 0.186. The longitudinal polar modes that screen most lie between 52 and 95 meV. Of all this, only ε∞ counts as a value.", "Electrons, at Γ: the conductivity mass is 0.50, and α uses ⟨√m⟩² = 0.65. Summed over the polar modes, α is 2.12, and with a mean phonon of 70 meV the length √(ħ/2mω) is 9.1 Å. The polaron is bound by 153 meV, and its mass is 0.97. With the band's anisotropy, the coupling is taken to add to the polaron's mass as α = 3.14 would in a round band. By direction and band, the masses run from about 0.31 to 7.9 or more, so one mass stands for them only roughly. None of these numbers for the electrons counts as a value, since the crystal would distort.", "Holes, at the zone-boundary point k = (0.5, 0.5, 0.5): the conductivity mass is 1.2, and α uses ⟨√m⟩² = 1.6. Summed over the polar modes, α is 3.29, and with a mean phonon of 70 meV the length √(ħ/2mω) is 5.9 Å. The polaron is bound by 242 meV, and its mass is 4.1. With the band's anisotropy, the coupling is taken to add to the polaron's mass as α = 4.73 would in a round band. By direction and band, the masses run from about 0.76 to 19 or more, so one mass stands for them only roughly. So heavy a carrier, with so short a length, may really be a small polaron, which this model doesn't describe. None of these numbers for the holes counts as a value, since the crystal would distort.", "With so narrow a calculated gap, ε∞ and a light band's mass can be far off, and the polarons' values with them.", "The remaining notes are on the crystal's structure and ground state.", "At its size, the gap in r²SCAN is typically 20 to 40% too narrow, by our tests, and can be under half the real one."]}, "run_times": {"this_property": ["r²SCAN DFPT Γ-point phonons, permittivity and Born charges with their ground state (11 atoms, 100 k-points, further k-points of its own for the field's response): 43 s on 16 vCPUs (Intel Xeon).", "r²SCAN single point with band energies, 2 runs (11 atoms, 128 k-points, bands at 49 k-points): 19 to 20 s each on 4 vCPUs (Intel Xeon).", "Together these used 14 vCPU-minutes."]}}